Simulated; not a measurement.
{"formula": "BaSr2Cr2O8", "space_group": "C2", "property": "magnetic ground state among collinear orders", "method": {"name": "r²SCAN+U (U = 1 eV on Cr)", "program": "dft", "known_error": "On oxides and halides with a U in our tests, it told rightly whether a magnet has a net moment or is an antiferromagnet in 158 of 184, missed measured ordered moments by 0.3 μB on average, and gave an order to 10 of 11 that really have none. Its competing phases and elements may have used one too. Put on one zero, their energies agreed within 0.13 meV per atom in nine of ten, but about one magnetic run in fifty ended in another state."}, "notes": ["The moments are spins alone, and a site's is that within a sphere whose radius is about 0.4 of its atom's shortest bond.", "With a U, an order of the d orbitals can distort a crystal far more than it really does."], "caution": "Some of these results are doubtful; see the notes after them.", "structure": {"cell": {"a": 9.695, "b": 5.607, "c": 7.567, "beta": 115.17}, "sites": [["Ba", "2a", 0, 0, 0], ["Sr", "4c", 0.2042, 0.0135, 0.6134], ["Cr", "4c", 0.0916, 0.511, 0.7741], ["O", "4c", 0.0181, 0.2647, 0.3136], ["O", "4c", 0.0205, 0.7559, 0.3153], ["O", "4c", 0.1734, 0.5322, 0.0204], ["O", "4c", 0.2258, 0.5072, 0.6852]], "relaxed_in": "r²SCAN+U (U = 1 eV on Cr)", "starting_structure": "a calculated one, made by putting other elements into a structure from the Materials Project or the Crystallography Open Database and relaxing it with the learned potential PET-OMat"}, "values": {"magnetic_order": "ferromagnetic", "kind_of_order_is_decided_in_this_method": false, "net_moment_μB_per_formula_unit": 2.0, "magnetisation_T": 0.13, "site_moments_μB": {"Cr": 0.78}, "list_of_orders": [{"order": "parallel spins", "energy_meV_per_magnetic_atom": 0}, {"order": "spins opposed in none of the Cr–Cr pairs at 3.75 Å, 1/3 at 4.48 Å and 1/3 at 5.60 Å", "energy_meV_per_magnetic_atom": 0.8}, {"order": "spins opposed in none of the Cr–Cr pairs at 3.75 Å, 2/3 at 4.48 Å and 2/3 at 5.60 Å", "energy_meV_per_magnetic_atom": 1.1}, {"order": "spins opposed in none of the Cr–Cr pairs at 3.75 Å, 2/3 at 4.48 Å and 1/3 at 5.60 Å", "energy_meV_per_magnetic_atom": 1.2}, {"order": "spins opposed in all of the Cr–Cr pairs at 3.75 Å, none at 4.48 Å and none at 5.60 Å", "energy_meV_per_magnetic_atom": 8.0}]}, "ground_state": {"method": "r²SCAN+U", "program": "dft", "energy_above_hull_meV_per_atom": 1}, "notes_on_the_results": {"notes": ["By their coarse meshes of k-points, the list's energies can be several meV off.", "The crystal's relaxation began in space group R-3m with 13 atoms in the primitive cell, and didn't keep that symmetry.", "The magnetic order is undecided, since the lowest states are too close to rank with confidence. One of them has opposed spins and no net moment, and the values are for another.", "This is the lowest state found from 14 collinear starts. The list's distances and energies, per Cr, are from rougher runs with fewer k-points, on the structure relaxed from parallel spins. With the full k-points, and relaxed only where that promised a gain, the best other state of short period lies 1.1 meV per Cr higher. An order that turns over less often, as with two layers up and two down, lies closer to parallel spins, at +0.8 meV per Cr with the full k-points, but isn't counted as the best other state. The gap depends on the order: in r²SCAN+U and on the same k-points, another state, with opposed spins and no net moment, has a gap that is 0.12 eV wider. In the rougher runs, an opposed order at +1.4 meV per Cr has a gap in r²SCAN+U that is 0.17 eV wider than parallel spins'. The list leaves out further states, from +1.4 up.", "The electrons with a U may settle in several states, and this is the lowest that a search found in this cell. The orbitals with a U have less symmetry than the starting structure, and the atoms were free to follow. A run that starts from free atoms' orbitals, with high parallel spins, ends instead in a metal. That lies 11 meV per atom above the lowest state that a search of the orbitals finds, with both on a starting guess that a learned potential had relaxed and DFT hadn't.", "In our tests on oxides of tetravalent or pentavalent Cr, so narrow a gap in r²SCAN with a U was typically a quarter of HSE06's. So it may be several times too narrow, though the only one that we could set against measurement was too wide."]}}